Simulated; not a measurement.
{"formula": "LaMg2VN4", "space_group": "Pmn2_1", "property": "electronic permittivity and Born charges", "method": {"name": "HSE06 perturbation theory, with the ions held, on the structure from r²SCAN", "program": "dft", "known_error": "In our tests of HSE06 on 19 crystals without moments, the electronic permittivity was typically 2% from the measured one, and at worst 35% too low."}, "notes": ["The indices and the reflectance, at normal incidence, hold well below the gap and above the vibrations, and the polarisability is by Clausius and Mossotti's relation. A single permittivity is a mean over directions, and the single index and the reflectance follow from the mean electronic permittivity. The principal indices are listed lowest first, and the birefringence is their spread.", "Tensors have x along a and y in the plane of a and b, and a Born tensor is that of the atom at its site's listed position, with a row for each direction of the field. An element's sites are numbered in the structure's order.", "The structure's stability wasn't tested in HSE06.", "The remaining notes are on the crystal's structure and ground state.", "The gap in r²SCAN is typically 20 to 30% too narrow, by our tests."], "structure": {"cell": {"a": 7.1, "b": 5.826, "c": 5.427}, "sites": [["La", "2a", 0, 0.1499, 0], ["Mg", "4b", 0.2454, 0.3397, 0.485], ["V", "2a", 0, 0.8051, 0.4786], ["N", "2a", 0, 0.1201, 0.5212], ["N", "2a", 0, 0.7665, 0.1488], ["N", "4b", 0.2074, 0.6729, 0.6067]], "relaxed_in": "r²SCAN", "starting_structure": "a calculated one from the Alexandria database"}, "values": {"electronic_permittivity": 5.57, "refractive_index": 2.36, "principal_refractive_indices": [2.278, 2.356, 2.444], "birefringence": 0.166, "reflectance_below_the_gap": 0.164, "electronic_polarisability_Å3_per_formula_unit": 16.2, "electronic_permittivity_tensor": [[5.97, 0, 0], [0, 5.19, 0], [0, 0, 5.55]], "born_charges_e": [{"site": "La", "mean": 4.07, "tensor": [[4.93, 0, 0], [0, 3.32, -0.15], [0, -0.74, 3.95]]}, {"site": "Mg", "mean": 2.13, "tensor": [[1.88, -0.24, -0.23], [0.09, 2.4, 0.16], [0.37, -0.17, 2.1]]}, {"site": "V", "mean": 3.33, "tensor": [[3.97, 0, 0], [0, 2.57, -0.41], [0, -0.17, 3.44]]}, {"site": "N1", "mean": -2.72, "tensor": [[-1.73, 0, 0], [0, -3.65, -0.39], [0, -0.44, -2.79]]}, {"site": "N2", "mean": -2.79, "tensor": [[-1.53, 0, 0], [0, -2.22, 0.01], [0, 0.27, -4.62]]}, {"site": "N3", "mean": -3.07, "tensor": [[-4.71, 0.7, -0.77], [0.57, -2.4, 0.43], [-0.98, 0.46, -2.09]]}]}, "ground_state": {"method": "r²SCAN", "program": "dft", "energy_above_hull_meV_per_atom": 0, "magnetic_order": "none"}, "run_times": {"this_property": ["HSE06 single point (16 atoms, 24 k-points): 17 s on 16 vCPUs (AMD EPYC).", "HSE06 DFPT permittivity and Born charges with their ground state (16 atoms, 24 k-points, further k-points of its own for the field's response): 72 s on 16 vCPUs (AMD EPYC).", "Together these used 24 vCPU-minutes."]}}